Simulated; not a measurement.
{"formula": "Rb3OsO5", "space_group": "Cmcm", "property": "electric field gradients and quadrupole couplings", "method": {"name": "r²SCAN", "program": "dft", "known_error": "These runs use the DFT code's usual PAW data, as the ground state did."}, "notes": ["The gradients are for atoms at rest. Vzz is the tensor's principal value of largest size. A coupling is the size of eQVzz/h, for the isotope's tabulated quadrupole moment Q (Stone, IAEA, INDC(NDS)-0833, 2021). A site's number counts its element's sites in the structure's order.", "Spin–orbit coupling is left out, which can move the gradients at and beside Os. In our tests it moved some heavy elements' by next to nothing, and Bi's in Bi₂Se₃ by over half.", "We haven't compared a gradient at Os with measurement, so the known error doesn't cover it.", "The gradients are those of the magnetic state, whose order, uneven filling of the orbitals or slight distortion can give a site a gradient or an asymmetry that the structure's symmetry forbids. Where it makes a site's atoms differ, the largest is given. An NQR line leaves out the hyperfine field of that order, which would split it.", "The gradient at Os depends on how its open d shell is filled, which spin–orbit coupling, left out here, can change. In our tests on four salts of Fe with nearly degenerate d orbitals, the splittings were mostly 1.6 to 3 times too large.", "The remaining notes are on the crystal's structure and ground state.", "The magnetic orders were compared without spin–orbit coupling, which is strong on Os, and can change which is lowest.", "r²SCAN can choose the wrong magnetic order, or give one to a crystal that really has none."], "caution": "Some of these results are doubtful; see the notes after them.", "structure": {"cell": {"a": 9.358, "b": 8.415, "c": 8.68}, "sites": [["Rb", "4c", 0, 0.198, 0.25], ["Rb", "8e", 0.2703, 0, 0], ["Os", "4c", 0, 0.742, 0.25], ["O", "4c", 0, 0.5262, 0.25], ["O", "8f", 0, 0.1617, 0.5679], ["O", "8g", 0.2004, 0.7388, 0.25]], "relaxed_in": "r²SCAN", "starting_structure": "a guess, made by putting other elements into another crystal's structure, and relaxing or resizing it with learned potentials"}, "values": {"sites": {"Rb1": {"Vzz_1e21_V_per_m2": 4.15, "asymmetry": 0.44, "isotope": "87Rb", "quadrupole_coupling_size_MHz": 13.4, "highest_NQR_line_MHz": 6.91}, "Rb2": {"Vzz_1e21_V_per_m2": -2.83, "asymmetry": 0.18, "isotope": "87Rb", "quadrupole_coupling_size_MHz": 9.13, "highest_NQR_line_MHz": 4.59}, "Os": {"Vzz_1e21_V_per_m2": -53.7, "asymmetry": 0.58, "Vzz_axis": "along a (towards a neighbouring O)", "isotope": "189Os", "quadrupole_coupling_size_MHz": 1116, "highest_NQR_line_MHz": 588}, "O1": {"Vzz_1e21_V_per_m2": -12.3, "asymmetry": 0.72, "isotope": "17O", "quadrupole_coupling_size_MHz": 7.62, "highest_NQR_line_MHz": 2.11}, "O2": {"Vzz_1e21_V_per_m2": -7.51, "asymmetry": 0.96, "isotope": "17O", "quadrupole_coupling_size_MHz": 4.65, "highest_NQR_line_MHz": 1.24}, "O3": {"Vzz_1e21_V_per_m2": -4.45, "asymmetry": 0.18, "isotope": "17O", "quadrupole_coupling_size_MHz": 2.75, "highest_NQR_line_MHz": 0.82}}}, "ground_state": {"method": "r²SCAN", "program": "dft", "energy_above_hull_meV_per_atom": 0, "magnetic_order": "antiferromagnetic"}, "notes_on_the_results": {"notes": ["By Löwdin's projections in the DFT code, Os's d orbitals hold 5.55 electrons, and dxy + dx²−y² − (dxz + dyz)/2 − dz² is −0.19, with z along the axis of Vzz. These counts move charge from anions to cations, so they compare only between sites with like neighbours, and to about 0.03 electron. A positive imbalance makes Vzz more positive, but uneven p orbitals, which aren't counted, often outweigh it.", "Where the asymmetry is near 1, Vzz's sign and axis say little.", "The remaining notes are on the crystal's structure and ground state.", "The ground state's band edges weren't searched for again with spin–orbit coupling, so its gap with that may be too wide.", "Without a U, the gap in r²SCAN of a compound with moments on an open d shell can be several times too narrow."]}, "run_times": {"this_property": ["r²SCAN single point with electric field gradients (36 atoms, 128 k-points, spin-polarised): 50 s on 16 vCPUs (Intel Xeon).", "r²SCAN single point (36 atoms, 128 k-points, spin-polarised): 86 s on 16 vCPUs (Intel Xeon).", "Together these used 36 vCPU-minutes."]}}